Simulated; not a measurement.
{"step": "SiBr3N(CH3)2* → N(CH3)2* + SiBr3*", "face": "TiSi(210)", "about": "Part of a network of reactions for the thermal atomic layer deposition of TiSi on itself. The slab was cut from the crystal at rev-vdW-DF2's lattice (a = 6.520, b = 3.632, c = 4.994 Å), and is 8.2 Å thick, with its lowest 56% of atoms held and Si outermost. In rev-vdW-DF2 it had the lowest surface energy of 38 endings of 9 low-index faces that aren't polar, each in its smallest cell, at chemical potentials midway between those of the film's equilibria with its two neighbouring solids. In rev-vdW-DF2's tests of this slab with Cl, CO and an adatom, a finer k-mesh than the energies' moved an energy of adsorption by up to 0.005 eV (0.3%), a wider cell (where the site was the same) by 0.006 eV (0.4%), and more held layers by 0.03 eV (1.6%), where the percentages are of those energies' mean size.", "method": "Plane-wave PAW DFT in our DFT code. rev-vdW-DF2 made the structures and vibrations, from starts that learned potentials proposed, and r²SCAN+rVV10, optB88-vdW and RPBE are single points on those structures. optB88-vdW is close kin to rev-vdW-DF2, so their agreement shows little, and RPBE has no dispersion, so it binds large fragments too weakly. A star marks what is adsorbed. Each fragment is alone in its cell on a clean face, where a film that grows is crowded and rough. Energies are electronic, with no zero-point energy unless they say so. The slab is Ti32Si32, with its lowest 36 atoms held, in a cell of 0.97 nm² by 27.5 Å, with a dipole correction. Its k-mesh is 2×2 shifted for structures and 3×3 shifted for energies, which are extrapolated from a Gaussian smearing of 0.2 eV. Each energy had a search for lower electronic states. rev-vdW-DF2's also tested for a magnet, and the other methods have spin only where it found one. Wavenumbers are with the slab held still, so by the reduced mass the stretch of a bond to one of its atoms is too low, by up to about half where that atom is much the lighter. Reactants and products are each at their lowest found, and apart, from runs that aren't among those timed here. For a metal complex that any cycle doses, a whole silane, H2, O2, O3 and N2O, that is only among the forms in which it lands from the gas. Free molecules and solids were relaxed in rev-vdW-DF2 too, in cells and meshes of their own, and each method has one cutoff for them and the slab. Atoms count as bonded within 1.22 times the sum of their covalent radii plus 0.1 Å, and hollows of different stacking aren't told apart.", "search": "The learned potential PET-MAD began 36 scans and 80 guesses with the bonds half made, and refined the lowest, which it also tried at 24 other places. Another learned potential climbed from 32 copies of the lowest tops. DFT tried 4 of the lowest paths, and a lower one may exist. Moves between sites and conformers are taken to be faster than the step. One calculator jumped between all these structures, which is the likely cause of any warning on its trajectory's energy.", "known_errors": ["Against 15 barriers of small molecules on Ru, Rh, Ir and NiAl, derived from measurements (three are those of functionals that match molecular beams, one of them RPBE), the mean absolute error was 0.41 eV (46% of the mean size) in rev-vdW-DF2, 0.50 (55%) in r²SCAN+rVV10, 0.35 (39%) in optB88-vdW and 0.16 (18%) in RPBE. On average rev-vdW-DF2 put the 7 from the gas 0.56 eV (77%) too low, the 5 splittings on the surface 0.29 eV (31%) too low and the 3 recombinations 0.28 eV (22%) too high. In rev-vdW-DF2, 29 differences between them of over 0.2 eV (0.87 on average) were 58% off, and 86% had the right sign. So rev-vdW-DF2 missed our pass mark (0.2 eV and 25%, with differences under 50% off and 85% right in sign). RPBE met it. Trends between faces are barely tested. No measured case had a halogen, a precursor or a large ligand, or was on Mo or a silicide.", "A random 162 steps were searched again on PET-MAD alone, about three times as hard and from another seed. In rev-vdW-DF2 its top was over 0.1 eV lower (about 14% of a typical barrier) in 24, and that much higher in 11. Only 10 of the lower ones were converged saddles that lead to the products, and those were at most 0.5 eV lower.", "As a test of the program alone, VASP made r²SCAN+rVV10 single points on the same structures for 1099 steps of smaller fragments without spin. Its barriers differed from our DFT code's by a mean 0.004 eV (0.6% of their mean size), and by at most 0.03."], "outcome": "The top is a saddle that was converged on DFT's forces, with a negative curvature along its mode. DFT relaxations from its two sides gave the structures before and after it. Those could stop at 0.05 eV/Å, so either may be a shelf and no true minimum.", "top_above_the_reactants_eV": {"rev-vdW-DF2": 1.06, "r²SCAN+rVV10": 1.41, "optB88-vdW": 1.12, "RPBE": 1.53, "range": "0.47 eV, 37% of their mean size (0.35 eV without RPBE)"}, "top_above_the_free_molecule_eV": {"rev-vdW-DF2": 0.03, "r²SCAN+rVV10": 0.37, "optB88-vdW": -0.03, "RPBE": 1.75, "range": "1.78 eV, 327% of their mean size (0.40 eV without RPBE)", "signs": "too near zero to tell"}, "reaction_energy_eV": {"rev-vdW-DF2": -1.23, "r²SCAN+rVV10": -1.04, "optB88-vdW": -1.13, "RPBE": -0.76, "range": "0.47 eV, 45% of their mean size (0.19 eV without RPBE)", "signs": "agree"}, "rates": {"about": "By transition-state theory, at kT/h over the highest in free energy of the top and the two sides, with no tunnelling, diffusion or count of equivalent paths. Where two fragments meet, a constant is per site, and is to be multiplied by both coverages. The adsorbate's atoms vibrate harmonically on a rigid slab, with imaginary modes and those under 50 cm⁻¹ raised to that, which understates the entropy of what is loosely bound.", "°C": [200, 300, 400], "forward": {"rev-vdW-DF2_zero_point_change_to_the_top_eV": -0.06, "rev-vdW-DF2_prefactor_over_the_top_at_300_°C_per_s": "1.4e+12", "log10_rate_constant_per_s": {"rev-vdW-DF2": [1.4, 3.3, 4.7], "r²SCAN+rVV10": [-2.3, 0.2, 2.0], "optB88-vdW": [0.7, 2.7, 4.2], "RPBE": [-3.6, -0.8, 1.1], "range": [5.0, 4.1, 3.6], "range_without_RPBE": [3.7, 3.1, 2.7]}}, "backward": {"rev-vdW-DF2_zero_point_change_to_the_top_eV": -0.03, "rev-vdW-DF2_prefactor_over_the_top_at_300_°C_per_s": "4.4e+12", "log10_rate_constant_per_s": {"rev-vdW-DF2": [-11.4, -7.2, -4.3], "r²SCAN+rVV10": [-13.2, -8.7, -5.5], "optB88-vdW": [-11.1, -7.0, -4.0], "RPBE": [-11.4, -7.2, -4.3], "range": [2.1, 1.7, 1.5], "range_without_RPBE": [2.1, 1.7, 1.5]}}, "from_the_gas": {"about": "Of an ideal gas that is trapped at every collision, and then either leaves or takes this step, on 15 sites a nm².", "collisions_per_site_and_s_at_10_Pa": [4600.0, 4200.0, 3800.0], "log10_chance_per_collision": {"rev-vdW-DF2": [-6.1, -5.9, -5.8], "r²SCAN+rVV10": [-9.7, -8.9, -8.3], "optB88-vdW": [-5.5, -5.4, -5.3], "RPBE": [-24.5, -21.1, -18.7], "range": [19.0, 15.7, 13.4], "range_without_RPBE": [4.2, 3.5, 3.0]}}}, "in_rev-vdW-DF2": {"apart": {"SiBr3N(CH3)2*": "Br to 1 Ti", "SiBr3*": "Br to 1 Ti (×2); Si to 1 Ti", "N(CH3)2*": "N to 1 Si and 1 Ti"}, "along_the_path": {"before": {"eV_against_the_top_on_the_structures_mesh": -0.98, "parting_N5–Si10_Å": 1.7, "bonded": "Br to 1 Ti"}, "top": {"eV_against_the_top_on_the_structures_mesh": 0.0, "parting_N5–Si10_Å": 2.05, "bonded": "N to 1 Si; Br to 1 Ti (×2)"}, "after": {"eV_against_the_top_on_the_structures_mesh": -0.34, "parting_N5–Si10_Å": 3.03, "bonded": "C to 1 Ti; N to 1 Si; Br to 1 Ti; Br to 2 Ti"}}, "at_the_top": {"bonds_to_the_slab_Å": {"N5–Si(s)": [2.01], "Br12–Ti(s)": [2.68], "Br13–Ti(s)": [2.87]}, "own_bonds_Å": {"C1–N5": 1.49, "N5–C6": 1.49, "N5–Si10": 2.05, "Si10–Br11": 2.38, "Si10–Br12": 2.39, "Si10–Br13": 2.38}, "bader_charge_e": -0.89, "bader_charges_e": {"C1": 0.21, "N5": -1.34, "C6": 0.26, "Si10": 1.56, "Br11": -0.53, "Br12": -0.59, "Br13": -0.59}, "work_function_eV": {"clean": 4.59, "with_it": 4.86}, "d_band_centre_of_the_bonded_atoms_when_clean_eV": 1.05, "largest_move_of_a_slab_atom_Å": 0.16, "wavenumbers_cm-1": "122i 26 41 46 55 63 82 99 110 114 130 198 214 250 261 271 294 309 338 361 441 846 990 1032 1082 1105 1180 1333 1383 1419 1425 1437 1454 2805 2877 2918 2951 2979 3020", "structure_Å": "C1 0.00 0.00 2.26; H2 0.31 0.01 3.32; H3 0.48 0.88 1.78; H4 0.37 -0.95 1.82; N5 -1.48 0.08 2.11; C6 -1.95 1.39 2.65; H7 -1.41 2.21 2.15; H8 -1.76 1.45 3.73; H9 -3.02 1.50 2.46; Si10 -2.27 -1.36 3.32; Br11 -2.96 -2.35 5.38; Br12 -4.44 -1.15 2.35; Br13 -1.38 -3.16 2.06; Si(s) -1.90 -0.16 0.16; Ti(s) -4.21 -1.20 -0.32; Ti(s) -1.28 -2.55 -0.74"}}, "notes": ["SiBr3N(CH3)2* is taken as it lands from the gas, with no full bond from its Si to the slab. A form with one may be much lower, and may be the one in which it lands on another face.", "In RPBE the reactant lies above the free molecule at this structure, so that method's rates here mean little."], "run_times": ["a search for a fragment's poses with the learned potential PET-MAD (77 atoms): 836 s on 16 vCPUs (Intel Xeon).", "a search for a step's saddles with the learned potential PET-MAD (77 atoms): 2,562 s on 16 vCPUs (AMD EPYC).", "rev-vdW-DF2 search for a saddle and its ends in our DFT code, with the learned potential PET-MAD choosing the steps, 2 runs (77 atoms): 626 to 6,911 s each on 16 vCPUs (AMD EPYC, Intel Xeon).", "rev-vdW-DF2 relaxation of a slab in our DFT code (64 atoms): 52 s on 16 vCPUs (Intel Xeon).", "rev-vdW-DF2 single point on a slab in our DFT code, with a search for lower electronic states, 3 runs (64 to 77 atoms): 33 to 312 s each on 16 vCPUs (AMD EPYC, Intel Xeon).", "r²SCAN+rVV10 single point on a slab in our DFT code, with a search for lower electronic states, 2 runs (64 to 77 atoms): 89 to 143 s each on 16 vCPUs (AMD EPYC).", "optB88-vdW single point on a slab in our DFT code, with a search for lower electronic states, 2 runs (64 to 77 atoms): 43 to 46 s each on 16 vCPUs (AMD EPYC, Intel Xeon).", "RPBE single point on a slab in our DFT code, with a search for lower electronic states, 2 runs (64 to 77 atoms): 33 to 113 s each on 16 vCPUs (AMD EPYC, Intel Xeon).", "searches for saddles and their ends with a learned potential, and not DFT (77 atoms): 29 s on one shared H100.", "rev-vdW-DF2 force constants of an adsorbate by finite differences in our DFT code, 3 runs (77 atoms): 383 to 1,232 s each on 16 vCPUs (Intel Xeon)."]}